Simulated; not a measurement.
{"formula": "ZrTiPdIn", "space_group": "P4mm", "property": "a calculation that gave no result", "of": {"calculation": "magnetocrystalline anisotropy", "settings": {"functional": "r2SCAN", "self-consistent": false}}, "method": {"name": "magnetocrystalline anisotropy, for the crystal as relaxed in r²SCAN", "program": "dft"}, "notes": ["The remaining notes are on the crystal's structure and ground state.", "r²SCAN can give a metal moments that are too large, or that the real one lacks, and can choose the wrong order."], "caution": "The crystal's structure or ground state is in some doubt; see the notes after the results.", "structure": {"cell": {"a": 3.05, "c": 8.056}, "sites": [["Zr", "1a", 0, 0, 0], ["Ti", "1a", 0, 0, 0.4516], ["Pd", "1b", 0.5, 0.5, 0.2457], ["In", "1b", 0.5, 0.5, 0.7149]], "relaxed_in": "r²SCAN", "starting_structure": "a calculated one from the Alexandria database"}, "ground_state": {"method": "r²SCAN", "program": "dft", "energy_above_hull_meV_per_atom": 105, "magnetic_order": "ferromagnetic", "kind_of_order_is_decided_in_this_method": false}, "notes_on_the_results": {"notes": ["The anisotropy is not settled, since the spins' response to spin–orbit coupling could not be solved.", "The remaining notes are on the crystal's structure and ground state.", "The magnetic order is undecided, since the lowest states are too close to rank with confidence."]}, "run_times": {"this_calculation": ["r²SCAN single point with force-theorem magnetic anisotropy, stopped by an error (4 atoms, 486 k-points, spin-polarised): 19 s on 16 vCPUs (Intel Xeon)."]}}